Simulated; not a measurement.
{"formula": "CeS", "space_group": "Fm-3m", "property": "magnetic ground state among collinear orders", "method": {"name": "r²SCAN", "program": "dft", "known_error": "On compounds of Ce, Yb and the actinides in our tests, it told rightly whether a magnet has a net moment or is an antiferromagnet in 29 of 41, and gave moments to 30 of 43 that have no magnetic order."}, "notes": ["The moments are spins alone, and a site's is that within a sphere whose radius is about 0.4 of its atom's shortest bond.", "r²SCAN leaves the 4f electron of trivalent Ce at the Fermi level, which can make an insulator a metal. A partly filled 4f shell has several states in r²SCAN, and a calculation can end in one that is up to 0.1 eV per atom above the lowest.", "r²SCAN can give a metal moments that are too large, or that the real one lacks, and can choose the wrong order.", "The moment on Ce is the spin alone, without the orbital moment, which opposes the spin and is usually larger."], "caution": "Some of these results are doubtful; see the notes after them.", "values": {"magnetic_order": "antiferromagnetic", "kind_of_order_is_decided_in_this_method": true, "net_moment_μB_per_formula_unit": 0.0, "site_moments_μB": {"Ce": [1.03, -1.03]}, "list_of_orders": [{"order": "the ground state's order (spins opposed in 2/3 of the Ce–Ce pairs at 4.11 Å and 1/3 at 5.81 Å)", "energy_meV_per_magnetic_atom": -16.3}, {"order": "spins opposed in 2/3 of the Ce–Ce pairs at 4.11 Å and none at 5.81 Å", "energy_meV_per_magnetic_atom": -15.2}, {"order": "parallel spins", "energy_meV_per_magnetic_atom": 0}, {"order": "spins opposed in half of the Ce–Ce pairs at 4.11 Å and all at 5.81 Å", "energy_meV_per_magnetic_atom": 83}]}, "structure": {"cell": {"a": 5.808}, "sites": [["Ce", "4a", 0, 0, 0], ["S", "4b", 0.5, 0.5, 0.5]], "relaxed_in": "r²SCAN", "starting_structure": "a measured one from the Crystallography Open Database"}, "measured": ["The measured magnetic order is antiferromagnetic, in an fcc type II pattern, at 4.2 K, by neutron diffraction (Schobinger-Papamantellos et al., Journal of Physics C Solid State Physics, 1974).", "The measured ordered moment of its Ce atoms is 0.57 μB, at a low temperature (quoted by Kawarasaki et al., Journal of the Physical Society of Japan, 2011). In Ce the orbital moment opposes the spin and is often the larger, so the measured moment can't be compared with a calculated spin, and any nearness of the two is chance.", "A real order can be non-collinear, or repeat over a longer distance than any of the few arrangements that are calculated.", "An ordered moment that is measured by neutrons includes the orbital part, and in an antiferromagnet is lowered by zero-point fluctuations of the spins, while a calculated one is the spin within a sphere."], "ground_state": {"method": "r²SCAN", "program": "dft", "energy_above_hull_meV_per_atom": 0}, "notes_on_the_results": {"notes": ["By their coarse meshes of k-points, the list's energies can be several meV off.", "Spins are opposed in 2/3 of the Ce–Ce pairs at 4.11 Å and in 1/3 at 5.81 Å. The pairs that S bridges at over 140° are Ce–S–Ce at 5.81 Å (180°), 1/3 opposed.", "This is the lowest state found from five collinear starts. The list's distances and energies, per Ce, are from rougher runs with fewer k-points, on the structure relaxed from parallel spins. With the full k-points, and relaxed only where that promised a gain, this state lies 13.1 meV per Ce below parallel spins. Relaxing this order promised next to no gain, so its structure is the one to which the parallel start relaxed. The list leaves out the state without moments, which lies at +238."]}}